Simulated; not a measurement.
{"material": "A free film of monoclinic (P2₁/c) Hf0.5Zr0.5O2 with (100) faces, 6 layers of cations thick, at its crystal's own lattice, with 2 × (HF taken up) on each face of the cell", "series": ["A free film of monoclinic (P2₁/c) Hf0.5Zr0.5O2 with (100) faces, 6 layers of cations thick, at its crystal's own lattice, with both faces ended alike. What changes is the ending.", "A free film of Hf0.5Zr0.5O2 with faces that come from the fluorite cube's {100}, 6 layers of cations thick, at its crystal's own lattice, with 2 × (HF taken up) on each face of the cell. What changes is the phase and its face.", "A free film of a compound in the phase monoclinic (P2₁/c) with (100) faces, 6 layers of cations thick, at its crystal's own lattice, with 2 × (HF taken up) on each face of the cell. What changes is the compound.", "A free film of monoclinic (P2₁/c) Hf0.5Zr0.5O2 with (100) faces, 6 layers of cations thick, at its crystal's own lattice, with n × (HF taken up) on each face of the cell. What changes is the number n."], "method": "Plane-wave PAW DFT in VASP 6.6.1, with static nuclei and a 600 eV cutoff, on a neutral periodic film of Hf6Zr6O24F4H4 with 14 Å of vacuum and a dipole correction. It was cut from the crystal's r²SCAN+rVV10 structure (indexed on a cell of 5.107, 5.209 and 5.268 Å at 90.0°, 99.2° and 90.0°), with a face of 5.209 × 5.268 Å at 90.0°. Hf and Zr fill alternate planes, which cross the film. Energies are on a 2×2 k-mesh that is shifted off Γ. Levels are on a 2×2 one with Γ, which can miss a band's edge, and so are HSE06's energies, as differences from r²SCAN+rVV10's. One-shot HSE06 is HSE06's energy and levels on r²SCAN+rVV10's orbitals, without self-consistency. There is no vibrational energy, substrate or electrode. The learned potential PET-MAD, with an electrostatic term of ours, relaxed 483 arrangements of a face on 1 cut of the crystal, with the inside held, and then 16 whole films. It also relaxed 1 start made from the forms that like films take at another thickness or strain, in a smaller cell or in a like compound, or from its own with Hf and Zr exchanged. This film comes from such a start. With steps from PET-MAD, r²SCAN+rVV10 relaxed 2 structures, and this is the lowest that keeps the phase. The others ended +0.65 eV from it. No larger cell was searched, and no other phase unless this film or a like one fell into it. Every atom was free, with no symmetry. The other functionals' values are single points on that structure and on its crystal's. By our own marks, a film keeps its phase if at most a twentieth of its middle layers' bonds break, as few are new, and as vectors they lie within 0.42 Å of the crystal's on average. A bond that moves by over 1.2 Å counts as broken.", "known_errors": ["We have no measured energy for this sort of ending.", "The crystals' ionisation energies in HSE06, one-shot or self-consistent, against 9 from photoemission on oxides and GaN: 7% off on average (our mark is 10%), and 3 are too large in size; the changes between them are 71% off (mark 50%), and 24 of 27 go the right way. This missed our marks.", "A search with twice the effort, from another seed, found a lower form, by over 0.02 J/m², in 3 of 34 films with an ending or moved ions that keep their phase. The largest gain was 0.09 J/m², or 8% of their mean surface energy.", "The records give the forms so found, but a film with no such start may have missed as much.", "With hydrogen on the faces, the levels depend on which of several nearly tied arrangements is lowest. In 33 of our first 94 watered films with several forms, those within 0.1 eV of each other differed by over 0.5 eV in the vacuum's step, and by up to 1.9 eV, or 30% of an ionisation energy.", "In PBEsol, Quantum ESPRESSO's energies for each area differ from VASP's by 1.1% on average, in 82 of our bare films.", "On average over the 306 of our bare Hf0.5Zr0.5O2 films that had both, one-shot HSE06 differs from self-consistent HSE06 by 0.2% in the energy for each area, +0.05 eV (+0.6%) in the ionisation energy and +0.13 eV (+2.4%) in the gap."], "thickness_at_the_crystal's_density_nm": 1.51, "r²SCAN+rVV10_phase": "Of the 44 bonds that its middle has as cut, it has broken 0, and it has made 0 new. As vectors they lie 0.02 Å from the crystal's. The coordination there is 6.7. So it keeps its phase.", "energies": {"about": "The film's energy over that of its crystal and the gases, for the area of its two faces, so it's their mean. The cell takes up 4 HF, as free molecules at 0 K.", "surface_energy_J_per_m2": {"r²SCAN+rVV10": -0.942, "r²SCAN": -1.042, "PBEsol": -0.886, "LDA": -1.096, "one-shot HSE06": -0.933, "HSE06": -0.937}, "the_compound's_usual_phase": "monoclinic (P2₁/c)", "the_film's_energy_over_that_phase's_crystal_and_the_gases_meV_per_cation": {"r²SCAN+rVV10": -268.9, "r²SCAN": -297.5, "PBEsol": -253.1, "LDA": -312.8, "one-shot HSE06": -266.4, "HSE06": -267.6}, "coverage": "7.29 × (HF taken up) per nm²", "energy_of_the_change_from_the_bare_film_eV": {"for": "each (HF taken up)", "r²SCAN+rVV10": -2.574, "r²SCAN": -2.465, "PBEsol": -2.212, "LDA": -2.58, "one-shot HSE06": -2.27, "HSE06": -2.271, "methods_agree_on_the_sign": "yes"}}, "r²SCAN+rVV10_stress": {"about": "The film's stress beyond its crystal's, as the mean of its two faces. It's positive where a face would shrink, and x is along the cell's first axis.", "surface_stress_N_per_m": {"xx": 0.77, "yy": -1.03, "xy": 0.01}}, "levels_eV": {"the_top's_vacuum_over_the_bottom's": {"r²SCAN+rVV10": 0.0, "r²SCAN": 0.0, "PBEsol": 0.0, "LDA": 0.0, "HSE06": 0.0}, "about_the_edges": "Against the vacuum beside each face. The film's own edges are its last filled and first empty levels, wherever in the film they lie. The crystal's edges are those of the bulk, placed by the mean potential at the middle layers' cations, so they leave out surface states and confinement.", "the_film's_own_edges": {"r²SCAN+rVV10": {"top": {"ionisation_energy": 6.47, "electron_affinity": 2.15}, "bottom": {"ionisation_energy": 6.47, "electron_affinity": 2.15}, "gap": 4.32}, "one-shot HSE06": {"top": {"ionisation_energy": 7.21, "electron_affinity": 1.69}, "bottom": {"ionisation_energy": 7.21, "electron_affinity": 1.7}, "gap": 5.52}, "HSE06": {"top": {"ionisation_energy": 7.2, "electron_affinity": 1.78}, "bottom": {"ionisation_energy": 7.2, "electron_affinity": 1.78}, "gap": 5.42}}, "the_crystal's_edges": {"r²SCAN+rVV10": {"top": {"ionisation_energy": 6.52, "electron_affinity": 2.26}, "bottom": {"ionisation_energy": 6.53, "electron_affinity": 2.26}, "gap": 4.27}, "one-shot HSE06": {"top": {"ionisation_energy": 7.26, "electron_affinity": 1.81}, "bottom": {"ionisation_energy": 7.26, "electron_affinity": 1.81}, "gap": 5.45}, "HSE06": {"top": {"ionisation_energy": 7.25, "electron_affinity": 1.89}, "bottom": {"ionisation_energy": 7.25, "electron_affinity": 1.9}, "gap": 5.35}}, "change_in_the_crystal's_ionisation_energy_from_the_bare_film_as_the_faces'_mean": {"r²SCAN+rVV10": -1.31, "one-shot HSE06": -1.3, "HSE06": -1.32, "methods_agree_on_the_sign": "yes"}}, "r²SCAN+rVV10_structure": {"about": "Coordinations are Hoppe's effective ones, with their weighted bond lengths. An anion's charge is Bader's, with its hydrogens'. A face's anions are those down to 1.2 Å under its outer layer of cations.", "space_group_within_0.05_A": "P2_1", "its_cut_leaves_two_like_faces": true, "the_crystal": {"coordination": 6.7, "bond_A": 2.134, "bader_charge_e": 2.66, "anions": ["4 O on 3 cations at 2.09 Å, -1.31 e", "4 O on 4 cations at 2.20 Å, -1.36 e"]}, "layers_of_cations_from_the_top": {"coordination": [6.9, 6.7, 6.7, 6.7, 6.7, 6.9], "bond_A": [2.115, 2.133, 2.133, 2.133, 2.133, 2.115], "bader_charge_e": [2.73, 2.66, 2.66, 2.66, 2.66, 2.73]}, "spacings_between_them_A": [2.79, 2.26, 2.792, 2.26, 2.79], "their_changes_from_the_crystal's_percent": [0.0, 0.4, 0.0, 0.4, 0.0], "each_face's_anions_and_any_foreign_ones_inside": {"top": ["2 F on 2 cations at 2.16 Å, -0.78 e", "2 O on 3 cations at 2.08 Å, -1.29 e", "2 OH on 2 cations at 2.16 Å, -0.66 e"], "bottom": ["2 F on 2 cations at 2.16 Å, -0.78 e", "2 O on 3 cations at 2.08 Å, -1.29 e", "2 OH on 2 cations at 2.16 Å, -0.66 e"]}, "cell_A": [[5.209, 0.0, 0.0], [0.0, 5.268, 0.0], [0.0, 0.0, 30.4]], "fractional_positions": {"H": "0.4142 0.9870 0.7696; 0.0836 0.4850 0.7690; 0.5835 0.1562 0.2310; 0.9144 0.6540 0.2304", "O": "0.2979 0.8758 0.7543; 0.2008 0.3725 0.7542; 0.1767 0.7580 0.6772; 0.3232 0.2564 0.6767; 0.8278 0.0780 0.6553; 0.6702 0.5767 0.6547; 0.2604 0.0076 0.5916; 0.2451 0.5036 0.5915; 0.7450 0.9825 0.5746; 0.7600 0.4784 0.5745; 0.1573 0.8974 0.5126; 0.3393 0.3963 0.5117; 0.8394 0.2448 0.4883; 0.6575 0.7435 0.4874; 0.2601 0.1628 0.4255; 0.2451 0.6588 0.4254; 0.7451 0.1375 0.4085; 0.7604 0.6334 0.4084; 0.1701 0.0644 0.3453; 0.3277 0.5632 0.3447; 0.8233 0.3849 0.3233; 0.6769 0.8832 0.3228; 0.7007 0.2687 0.2458; 0.7980 0.7654 0.2456", "F": "0.7829 0.7947 0.7359; 0.7246 0.2910 0.7358; 0.2245 0.3504 0.2642; 0.2830 0.8468 0.2641", "Zr": "0.4587 0.5819 0.7120; 0.9609 0.7487 0.6203; 0.4604 0.7370 0.5459; 0.9604 0.9040 0.4541; 0.4609 0.8925 0.3797; 0.9587 0.0594 0.2879", "Hf": "0.0442 0.0818 0.7120; 0.5426 0.2489 0.6202; 0.0432 0.2367 0.5460; 0.5432 0.4044 0.4540; 0.0426 0.3922 0.3798; 0.5442 0.5594 0.2880"}}, "notes_on_the_results": {"doubts": ["It lies on another cut of the crystal than the one that breaks the fewest bonds, on which it ended higher or left its phase. Like films may lie on either cut, and a difference between them can be mainly due to that.", "The bare film that its change counts from lies on another cut of the crystal, so that change includes rearranging the film from one cut to the other."]}, "run_times": ["a crystal's r²SCAN+rVV10 relaxation in VASP, with steps from PET-MAD (12 atoms): 255 s on 16 vCPUs (AMD EPYC).", "a search of the faces with the learned potential PET-MAD, 5 runs (36 to 44 atoms): 131 to 282 s each on 16 vCPUs (AMD EPYC, Intel Xeon).", "a film's r²SCAN+rVV10 relaxation in VASP, with steps from PET-MAD, 5 runs (36 to 44 atoms): 277 to 761 s each on 16 vCPUs (AMD EPYC, Intel Xeon).", "relaxations with the learned potential PET-MAD, 3 runs (36 to 44 atoms): 20 to 65 s each on 8 vCPUs (AMD EPYC, Intel Xeon).", "a film's single points in VASP, in r²SCAN+rVV10, r²SCAN, PBEsol and the LDA, with Bader's charges by critic2, 2 runs (36 to 44 atoms): 462 to 564 s each on 16 vCPUs (Intel Xeon).", "a film's one-shot HSE06 single point in VASP, after one in r²SCAN+rVV10, 2 runs (36 to 44 atoms): 462 to 472 s each on 16 vCPUs (AMD EPYC, Intel Xeon).", "a film's HSE06 single point in VASP, after one in r²SCAN+rVV10, 2 runs (36 to 44 atoms): 2,430 to 4,129 s each on 32 vCPUs (AMD EPYC).", "a crystal's single points in VASP, in r²SCAN+rVV10, r²SCAN, PBEsol and the LDA, with Bader's charges by critic2 (12 atoms): 189 s on 8 vCPUs (AMD EPYC).", "a crystal's one-shot HSE06 single point in VASP, after one in r²SCAN+rVV10, 2 runs (12 atoms): 116 to 210 s each on 8 vCPUs (AMD EPYC).", "a crystal's HSE06 single point in VASP, after one in r²SCAN+rVV10 (12 atoms): 523 s on 16 vCPUs (Intel Xeon).", "a crystal's single points in VASP, in r²SCAN+rVV10, r²SCAN, PBEsol and the LDA, with Bader's charges by critic2 (12 atoms): 322 s on 16 vCPUs (AMD EPYC).", "a crystal's HSE06 single point in VASP, after one in r²SCAN+rVV10 (12 atoms): 929 s on 32 vCPUs (AMD EPYC).", "a molecule's r²SCAN+rVV10 relaxation in VASP, and its single points in the other functionals (2 atoms): 496 s on 16 vCPUs (AMD EPYC)."]}